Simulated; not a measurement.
{"formula": "LaCo9Si4", "space_group": "I4/mcm", "property": "Bader charges", "method": {"name": "r²SCAN, with Bader's analysis of the density", "program": "our DFT code", "known_error": "In our tests on over 100 crystals, our DFT code's and VASP's mean charges of an element differed by 0.01 e in the median, and by about 0.3 e at most, in perchlorates, where our DFT code's match a calculation with all the electrons."}, "notes": ["Sites are numbered by element in the order of the structure's list, and are given only where an element's atoms differ by 0.05 e or more.", "A Bader charge is not an oxidation state: in a salt it's usually smaller, and in an alloy it also counts how the atoms share the space.", "Our own script averages the atoms' charges, and gives any maximum of the density on a bond between two like atoms of a non-metal or metalloid to those atoms.", "Electrons between the atoms, as in an electride, count as an atom's unless the density has a maximum there.", "The remaining notes are on the crystal's structure and ground state.", "r²SCAN can give a metal moments that are too large, or that the real one lacks, and can choose the wrong order."], "values": {"mean_charges_e": {"La": 1.58, "Co": -0.22, "Si": 0.1}, "charges_of_unlike_sites_e": {"Co1": -0.38, "Co2": -0.11, "Co3": -0.28}, "mean_basin_volumes_Å3": {"La": 18.9, "Co": 11.6, "Si": 12.5}}, "structure": {"cell": {"a": 7.725, "c": 11.616}, "sites": [["La", "4a", 0, 0, 0.25], ["Co", "4d", 0, 0.5, 0], ["Co", "16k", 0.0676, 0.1972, 0], ["Co", "16l", 0.1272, 0.6272, 0.3201], ["Si", "16l", 0.1674, 0.6674, 0.1236]], "relaxed_in": "r²SCAN", "starting_structure": "a calculated one from the Materials Project"}, "ground_state": {"method": "r²SCAN", "program": "our DFT code", "energy_above_hull_meV_per_atom": 0, "magnetic_order": "ferromagnetic"}, "run_times": {"this_property": ["Our DFT code, r²SCAN single point with Bader charges (28 atoms, 245 k-points, spin-polarised): 62 s on 16 vCPUs (AMD EPYC)."]}}